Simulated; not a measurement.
{"material": "monolayer WSi₂N₄ on Cr(100)", "family": "contacts to monolayer semiconductors", "design": {"channel": "WSi2N4", "contact": "Cr", "face": "(100)"}, "system": "monolayer WSi₂N₄ on Cr(100)", "channel": "WSi₂N₄", "contact": "Cr", "contact_structure": "bcc", "contact_face": "(100)", "method": "One unstrained sheet on a slab of the contact, relaxed in r²SCAN+rVV10 by our DFT code, with 0.1 eV of Gaussian smearing, from a structure that the learned potential PET-MAD had chosen and relaxed. The free sheet's HSE06 band edges, with spin–orbit shifts from r²SCAN in VASP, are placed by the electrostatic potential at the sheet's innermost atoms. The values are the cells' weighted mean.", "check_against_measurements": {"summary": "Against published spectra of 18 monolayers on clean conductors (such as those of Bruix et al.), hole barriers were 0.20 eV off (root mean square, and 0.64 at worst), and the change from one channel to another 0.13 eV off, while three monolayer transistors' electron barriers (Xing et al. and Liu et al.) were 0.16 to 0.63 eV under the calculated ones. The change from one contact to another is much less sure: in those spectra it was 0.23 eV off, no better than predicting no change (0.20), and in devices, mostly of thicker flakes that were calculated as one sheet, it was 0.34 eV off against 0.42, a gain that rests on one laboratory's series, with only 5 of 14 large calculated changes measured at half their size or more. One more measured contact gave no result, as its relaxation didn't settle. A later comparison, with one spectrum each of MoSSe, WSSe, PtTe₂, phosphorene, arsenene and PbI₂ (such as that of Sakano et al.), was worse: their hole barriers were 0.38 eV off (0.73 for phosphorene), and a change of channel 0.41 eV, against 0.73 for predicting none. Beyond those, only the dichalcogenides of Mo and W, PtSe₂, InSe and GaSe were compared. The other properties, the metallic compounds and most of the other contacts weren't.", "properties": {"electron barrier": {"bar": "missed, with an error of 0.23 eV in a change of contact in spectra, against 0.20 for predicting no change, though it met the bar in devices and, over all the spectra, for a change of channel", "least_change_taken_as_resolved": "0.45 eV"}, "hole barrier": {"bar": "missed, with an error of 0.23 eV in a change of contact in spectra, against 0.20 for predicting no change, though it met the bar in devices and, over all the spectra, for a change of channel", "least_change_taken_as_resolved": "0.45 eV"}}, "failed": {"a barrier's change between two contacts, against spectra": "an error in a change of 0.23 eV, against a bar of 0.40 and 0.20 for predicting no change, though it beat that against devices"}}, "limits": "This is an ideal, clean and static contact to an undoped sheet, unlike a metal that is evaporated straight onto one. The free sheet's edges are moved rigidly, which leaves out the contact's screening of the gap and the mixing of their states. Barriers read from transistors can be far lower. Only pure Fe, Co and Ni have spin, and no charge density wave is looked for, though a contact's free top layer can relax into one. The sheet can shift one thin slab's work function by up to about 0.3 eV.", "caution": "Some of these results are doubtful; see the notes after them.", "definitions": "The electron barrier is the sheet's conduction edge less the Fermi level, and the hole barrier the Fermi level less its valence edge. The spacing is between the two facing planes of atoms. The work of separation parts the two without letting either relax.", "free_sheet": {"structure": "MoSi₂N₄ type (α₁)", "lattice_A": [2.892, 2.892], "ionisation_energy_eV": 5.548, "electron_affinity_eV": 2.854}, "values": {"electron_barrier_eV": 0.3, "hole_barrier_eV": 2.394, "work_function_of_slab_underside_eV": 4.119, "vacuum_level_change_on_adding_sheet_eV": -0.96, "rigid_work_of_separation_J_per_m2": 1.262, "spacing_between_outer_planes_A": 2.191}, "cells": [{"contact_thickness": "6 planes", "contact_strains": [0.0244, 0.0139], "area_A2": 57.94, "weight": 0.5, "values": {"electron_barrier_eV": 0.296, "hole_barrier_eV": 2.398, "work_function_of_slab_underside_eV": 4.093, "vacuum_level_change_on_adding_sheet_eV": -0.938, "rigid_work_of_separation_J_per_m2": 1.262, "spacing_between_outer_planes_A": 2.191}, "largest_force_eV_per_A": 0.033, "structure_from_learned_potential": {"cell_A": [[2.892, 0.0, 0.0], [0.0, 20.035, 0.0], [0.0, 0.0, 30.051]], "symbols": ["W", "N", "Si", "N", "N", "Si", "N", "W", "N", "Si", "N", "N", "Si", "N", "W", "N", "Si", "N", "N", "Si", "N", "W", "N", "Si", "N", "N", "Si", "N", "W", "N", "Si", "N", "N", "Si", "N", "W", "N", "Si", "N", "N", "Si", "N", "W", "N", "Si", "N", "N", "Si", "N", "W", "N", "Si", "N", "N", "Si", "N", "Cr", "Cr", "Cr", "Cr", "Cr", "Cr", "Cr", "Cr", "Cr", "Cr", "Cr", "Cr", "Cr", "Cr", "Cr", "Cr", "Cr", "Cr", "Cr", "Cr", "Cr", "Cr", "Cr", "Cr", "Cr", "Cr", "Cr", "Cr", "Cr", "Cr", "Cr", "Cr", "Cr", "Cr", "Cr", "Cr", "Cr", "Cr", "Cr", "Cr", "Cr", "Cr"], "positions_A": [[2.154, 13.217, 19.384], [2.149, 14.868, 20.682], [2.148, 14.861, 22.415], [3.595, 14.025, 22.905], [2.143, 14.917, 18.127], [2.137, 14.944, 16.436], [3.577, 14.095, 15.872], [3.595, 15.723, 19.435], [3.596, 17.364, 20.751], [3.593, 17.36, 22.482], [5.04, 16.516, 22.965], [3.607, 17.422, 18.196], [3.618, 17.464, 16.505], [5.073, 16.644, 15.915], [2.152, 18.22, 19.509], [2.146, 19.87, 20.813], [2.146, 19.868, 22.54], [3.592, 19.022, 23.027], [2.138, 19.898, 18.272], [2.127, 19.931, 16.587], [3.563, 19.143, 15.982], [3.592, 20.715, 19.562], [3.594, 22.388, 20.821], [3.592, 22.387, 22.546], [5.038, 21.544, 23.051], [3.606, 22.375, 18.294], [3.621, 22.36, 16.612], [5.076, 21.574, 16.061], [2.152, 23.217, 19.549], [2.146, 24.908, 20.761], [2.146, 24.905, 22.49], [3.592, 24.074, 23.013], [2.137, 24.849, 18.211], [2.13, 24.806, 16.517], [3.566, 23.973, 15.983], [3.592, 25.716, 19.468], [3.596, 27.41, 20.686], [3.594, 27.412, 22.419], [5.04, 26.59, 22.947], [3.61, 27.355, 18.13], [3.62, 27.315, 16.437], [5.076, 26.448, 15.9], [2.154, 28.223, 19.399], [2.149, 29.907, 20.641], [2.148, 29.91, 22.375], [3.594, 29.087, 22.892], [2.142, 29.886, 18.09], [2.136, 29.864, 16.398], [3.575, 28.988, 15.862], [3.595, 30.737, 19.37], [3.598, 32.406, 20.641], [3.595, 32.403, 22.374], [5.041, 31.574, 22.877], [3.608, 32.424, 18.091], [3.616, 32.427, 16.4], [5.069, 31.558, 15.855], [-0.223, 16.976, 13.767], [0.211, 14.209, 13.75], [-0.216, 11.475, 13.744], [0.178, 8.732, 13.744], [-0.148, 5.936, 13.751], [0.032, 2.965, 13.752], [0.153, -0.162, 13.763], [1.427, 15.709, 12.526], [1.455, 12.868, 12.516], [1.453, 10.032, 12.52], [1.437, 7.186, 12.532], [1.466, 4.32, 12.551], [1.416, 1.422, 12.559], [1.468, 18.57, 12.55], [2.892, 14.311, 10.978], [2.892, 11.449, 10.978], [2.892, 8.587, 10.978], [2.892, 5.724, 10.978], [2.892, 2.862, 10.978], [2.892, 0.0, 10.978], [2.892, 17.173, 10.978], [1.446, 12.88, 9.694], [1.446, 10.018, 9.694], [1.446, 7.156, 9.694], [1.446, 4.293, 9.694], [1.446, 1.431, 9.694], [1.446, 18.604, 9.694], [1.446, 15.742, 9.694], [2.892, 11.449, 8.122], [2.892, 8.587, 8.122], [2.892, 5.724, 8.122], [2.892, 2.862, 8.122], [2.892, 0.0, 8.122], [2.892, 17.173, 8.122], [2.892, 14.311, 8.122], [1.446, 10.018, 7.0], [1.446, 7.156, 7.0], [1.446, 4.293, 7.0], [1.446, 1.431, 7.0], [1.446, 18.604, 7.0], [1.446, 15.742, 7.0], [1.446, 12.88, 7.0]]}, "structure_after_dft": {"cell_A": [[2.892, 0.0, 0.0], [0.0, 20.035, 0.0], [0.0, 0.0, 30.051]], "symbols": ["W", "N", "Si", "N", "N", "Si", "N", "W", "N", "Si", "N", "N", "Si", "N", "W", "N", "Si", "N", "N", "Si", "N", "W", "N", "Si", "N", "N", "Si", "N", "W", "N", "Si", "N", "N", "Si", "N", "W", "N", "Si", "N", "N", "Si", "N", "W", "N", "Si", "N", "N", "Si", "N", "W", "N", "Si", "N", "N", "Si", "N", "Cr", "Cr", "Cr", "Cr", "Cr", "Cr", "Cr", "Cr", "Cr", "Cr", "Cr", "Cr", "Cr", "Cr", "Cr", "Cr", "Cr", "Cr", "Cr", "Cr", "Cr", "Cr", "Cr", "Cr", "Cr", "Cr", "Cr", "Cr", "Cr", "Cr", "Cr", "Cr", "Cr", "Cr", "Cr", "Cr", "Cr", "Cr", "Cr", "Cr", "Cr", "Cr"], "positions_A": [[2.136, 13.198, 19.377], [2.13, 14.846, 20.666], [2.13, 14.841, 22.403], [3.576, 14.004, 22.878], [2.125, 14.903, 18.159], [2.119, 14.932, 16.42], [3.556, 14.083, 15.953], [3.576, 15.705, 19.438], [3.578, 17.341, 20.746], [3.575, 17.34, 22.481], [5.021, 16.494, 22.95], [3.586, 17.41, 18.234], [3.596, 17.45, 16.502], [5.055, 16.634, 15.988], [2.131, 18.2, 19.522], [2.122, 19.848, 20.814], [2.125, 19.851, 22.546], [3.571, 19.002, 23.019], [2.113, 19.876, 18.316], [2.088, 19.907, 16.592], [3.526, 19.131, 16.038], [3.565, 20.694, 19.577], [3.568, 22.37, 20.82], [3.57, 22.373, 22.55], [5.016, 21.528, 23.044], [3.57, 22.356, 18.343], [3.573, 22.329, 16.632], [5.023, 21.549, 16.148], [2.122, 23.196, 19.561], [2.12, 24.896, 20.743], [2.125, 24.894, 22.477], [3.571, 24.063, 22.993], [2.111, 24.815, 18.234], [2.093, 24.769, 16.503], [3.528, 23.931, 16.021], [3.566, 25.695, 19.458], [3.576, 27.392, 20.653], [3.575, 27.399, 22.39], [5.021, 26.579, 22.912], [3.584, 27.326, 18.139], [3.596, 27.282, 16.392], [5.052, 26.405, 15.952], [2.132, 28.201, 19.378], [2.129, 29.886, 20.608], [2.13, 29.893, 22.345], [3.576, 29.072, 22.852], [2.124, 29.866, 18.104], [2.12, 29.843, 16.358], [3.557, 28.962, 15.935], [3.575, 30.717, 19.354], [3.581, 32.385, 20.615], [3.578, 32.384, 22.351], [5.024, 31.555, 22.841], [3.588, 32.407, 18.114], [3.601, 32.412, 16.372], [5.056, 31.543, 15.933], [-0.337, 16.887, 13.839], [0.35, 14.21, 13.833], [-0.353, 11.497, 13.832], [0.287, 8.802, 13.83], [-0.23, 6.074, 13.8], [0.077, 3.098, 13.722], [0.236, -0.254, 13.779], [1.398, 15.683, 12.479], [1.454, 12.858, 12.474], [1.463, 10.042, 12.484], [1.408, 7.218, 12.504], [1.46, 4.344, 12.541], [1.472, 1.412, 12.567], [1.503, 18.541, 12.533], [2.892, 14.311, 11.02], [2.892, 11.449, 11.02], [2.892, 8.587, 11.02], [2.892, 5.724, 11.02], [2.892, 2.862, 11.02], [2.892, 0.0, 11.02], [2.892, 17.173, 11.02], [1.446, 12.88, 9.716], [1.446, 10.018, 9.716], [1.446, 7.156, 9.716], [1.446, 4.293, 9.716], [1.446, 1.431, 9.716], [1.446, 18.604, 9.716], [1.446, 15.742, 9.716], [2.892, 11.449, 8.211], [2.892, 8.587, 8.211], [2.892, 5.724, 8.211], [2.892, 2.862, 8.211], [2.892, 0.0, 8.211], [2.892, 17.173, 8.211], [2.892, 14.311, 8.211], [1.446, 10.018, 7.025], [1.446, 7.156, 7.025], [1.446, 4.293, 7.025], [1.446, 1.431, 7.025], [1.446, 18.604, 7.025], [1.446, 15.742, 7.025], [1.446, 12.88, 7.025]]}}, {"contact_thickness": "7 planes", "contact_strains": [0.0244, 0.0139], "area_A2": 57.94, "weight": 0.5, "values": {"electron_barrier_eV": 0.304, "hole_barrier_eV": 2.39, "work_function_of_slab_underside_eV": 4.146, "vacuum_level_change_on_adding_sheet_eV": -0.982, "rigid_work_of_separation_J_per_m2": 1.262, "spacing_between_outer_planes_A": 2.191}, "largest_force_eV_per_A": 0.026, "structure_from_learned_potential": {"cell_A": [[2.892, 0.0, 0.0], [0.0, 20.035, 0.0], [0.0, 0.0, 31.499]], "symbols": ["W", "N", "Si", "N", "N", "Si", "N", "W", "N", "Si", "N", "N", "Si", "N", "W", "N", "Si", "N", "N", "Si", "N", "W", "N", "Si", "N", "N", "Si", "N", "W", "N", "Si", "N", "N", "Si", "N", "W", "N", "Si", "N", "N", "Si", "N", "W", "N", "Si", "N", "N", "Si", "N", "W", "N", "Si", "N", "N", "Si", "N", "Cr", "Cr", "Cr", "Cr", "Cr", "Cr", "Cr", "Cr", "Cr", "Cr", "Cr", "Cr", "Cr", "Cr", "Cr", "Cr", "Cr", "Cr", "Cr", "Cr", "Cr", "Cr", "Cr", "Cr", "Cr", "Cr", "Cr", "Cr", "Cr", "Cr", "Cr", "Cr", "Cr", "Cr", "Cr", "Cr", "Cr", "Cr", "Cr", "Cr", "Cr", "Cr", "Cr", "Cr", "Cr", "Cr", "Cr", "Cr", "Cr"], "positions_A": [[2.15, 18.929, 20.866], [2.147, 20.583, 22.157], [2.146, 20.575, 23.89], [3.592, 19.738, 24.381], [2.142, 20.626, 19.606], [2.139, 20.651, 17.916], [3.58, 19.803, 17.359], [3.593, 21.436, 20.908], [3.594, 23.081, 22.213], [3.592, 23.076, 23.944], [5.039, 22.234, 24.431], [3.603, 23.13, 19.656], [3.611, 23.17, 17.965], [5.066, 22.345, 17.382], [2.149, 23.932, 20.967], [2.144, 25.586, 22.264], [2.145, 25.585, 23.992], [3.592, 24.74, 24.482], [2.135, 25.607, 19.723], [2.123, 25.639, 18.036], [3.56, 24.848, 17.433], [3.589, 26.428, 21.01], [3.592, 28.103, 22.267], [3.592, 28.101, 23.992], [5.038, 27.261, 24.499], [3.602, 28.088, 19.74], [3.615, 28.071, 18.058], [5.07, 27.283, 17.51], [2.149, 28.93, 20.993], [2.144, 30.621, 22.207], [2.145, 30.617, 23.937], [3.592, 29.787, 24.459], [2.133, 30.564, 19.654], [2.125, 30.522, 17.959], [3.562, 29.686, 17.423], [3.589, 31.429, 20.915], [3.594, 33.119, 22.141], [3.592, 33.122, 23.875], [5.039, 32.299, 24.399], [3.606, 33.073, 19.584], [3.614, 33.036, 17.89], [5.069, 32.17, 17.346], [2.151, 33.936, 20.86], [2.145, 35.615, 22.112], [2.145, 35.619, 23.846], [3.592, 34.794, 24.359], [2.138, 35.602, 19.561], [2.131, 35.582, 17.87], [3.571, 34.714, 17.324], [3.591, 36.449, 20.846], [3.594, 38.117, 22.121], [3.592, 38.114, 23.854], [5.038, 37.283, 24.354], [3.602, 38.137, 19.575], [3.61, 38.139, 17.886], [5.061, 37.277, 17.338], [-0.342, 17.251, 15.208], [0.232, 14.513, 15.192], [-0.17, 11.705, 15.191], [0.037, 8.709, 15.188], [0.166, 5.526, 15.199], [-0.293, 2.585, 15.22], [0.359, -0.126, 15.219], [1.461, 15.771, 13.903], [1.43, 12.924, 13.94], [1.466, 10.05, 13.966], [1.412, 7.141, 13.97], [1.474, 4.242, 13.962], [1.427, 1.385, 13.891], [1.449, 18.594, 13.857], [2.892, 14.311, 12.44], [2.892, 11.449, 12.44], [2.892, 8.587, 12.44], [2.892, 5.724, 12.44], [2.892, 2.862, 12.44], [2.892, 0.0, 12.44], [2.892, 17.173, 12.44], [1.446, 12.88, 11.046], [1.446, 10.018, 11.046], [1.446, 7.156, 11.046], [1.446, 4.293, 11.046], [1.446, 1.431, 11.046], [1.446, 18.604, 11.046], [1.446, 15.742, 11.046], [2.892, 11.449, 9.657], [2.892, 8.587, 9.657], [2.892, 5.724, 9.657], [2.892, 2.862, 9.657], [2.892, 0.0, 9.657], [2.892, 17.173, 9.657], [2.892, 14.311, 9.657], [1.446, 10.018, 8.136], [1.446, 7.156, 8.136], [1.446, 4.293, 8.136], [1.446, 1.431, 8.136], [1.446, 18.604, 8.136], [1.446, 15.742, 8.136], [1.446, 12.88, 8.136], [2.892, 8.587, 7.0], [2.892, 5.724, 7.0], [2.892, 2.862, 7.0], [2.892, 0.0, 7.0], [2.892, 17.173, 7.0], [2.892, 14.311, 7.0], [2.892, 11.449, 7.0]]}, "structure_after_dft": {"cell_A": [[2.892, 0.0, 0.0], [0.0, 20.035, 0.0], [0.0, 0.0, 31.499]], "symbols": ["W", "N", "Si", "N", "N", "Si", "N", "W", "N", "Si", "N", "N", "Si", "N", "W", "N", "Si", "N", "N", "Si", "N", "W", "N", "Si", "N", "N", "Si", "N", "W", "N", "Si", "N", "N", "Si", "N", "W", "N", "Si", "N", "N", "Si", "N", "W", "N", "Si", "N", "N", "Si", "N", "W", "N", "Si", "N", "N", "Si", "N", "Cr", "Cr", "Cr", "Cr", "Cr", "Cr", "Cr", "Cr", "Cr", "Cr", "Cr", "Cr", "Cr", "Cr", "Cr", "Cr", "Cr", "Cr", "Cr", "Cr", "Cr", "Cr", "Cr", "Cr", "Cr", "Cr", "Cr", "Cr", "Cr", "Cr", "Cr", "Cr", "Cr", "Cr", "Cr", "Cr", "Cr", "Cr", "Cr", "Cr", "Cr", "Cr", "Cr", "Cr", "Cr", "Cr", "Cr", "Cr", "Cr"], "positions_A": [[2.134, 18.916, 20.797], [2.129, 20.565, 22.085], [2.129, 20.56, 23.821], [3.575, 19.723, 24.298], [2.124, 20.622, 19.578], [2.118, 20.652, 17.839], [3.555, 19.801, 17.374], [3.574, 21.424, 20.858], [3.576, 23.059, 22.167], [3.573, 23.058, 23.902], [5.02, 22.212, 24.37], [3.585, 23.131, 19.655], [3.595, 23.173, 17.923], [5.054, 22.356, 17.411], [2.13, 23.919, 20.945], [2.121, 25.565, 22.24], [2.124, 25.568, 23.972], [3.57, 24.718, 24.443], [2.112, 25.598, 19.742], [2.088, 25.632, 18.018], [3.526, 24.856, 17.465], [3.564, 26.413, 21.006], [3.567, 28.088, 22.253], [3.569, 28.089, 23.982], [5.015, 27.244, 24.474], [3.57, 28.077, 19.776], [3.575, 28.053, 18.065], [5.025, 27.276, 17.579], [2.12, 28.915, 20.995], [2.119, 30.614, 22.178], [2.124, 30.612, 23.912], [3.57, 29.78, 24.427], [2.109, 30.536, 19.671], [2.093, 30.49, 17.94], [3.528, 29.655, 17.459], [3.564, 31.414, 20.894], [3.574, 33.112, 22.087], [3.574, 33.118, 23.824], [5.019, 32.298, 24.346], [3.582, 33.044, 19.575], [3.593, 33.0, 17.83], [5.048, 32.125, 17.389], [2.13, 33.92, 20.811], [2.128, 35.606, 22.036], [2.129, 35.613, 23.772], [3.575, 34.792, 24.281], [2.123, 35.582, 19.533], [2.121, 35.559, 17.789], [3.557, 34.678, 17.364], [3.574, 36.436, 20.78], [3.579, 38.105, 22.037], [3.576, 38.104, 23.773], [5.022, 37.276, 24.264], [3.587, 38.124, 19.534], [3.599, 38.13, 17.793], [5.055, 37.257, 17.354], [-0.335, 17.196, 15.249], [0.289, 14.489, 15.255], [-0.252, 11.795, 15.233], [0.077, 8.821, 15.162], [0.252, 5.446, 15.221], [-0.333, 2.569, 15.262], [0.323, -0.104, 15.252], [1.453, 15.763, 13.89], [1.414, 12.936, 13.899], [1.457, 10.066, 13.95], [1.484, 7.133, 13.963], [1.494, 4.234, 13.939], [1.389, 1.377, 13.886], [1.469, 18.585, 13.892], [2.892, 14.311, 12.475], [2.892, 11.449, 12.475], [2.892, 8.587, 12.475], [2.892, 5.724, 12.475], [2.892, 2.862, 12.475], [2.892, 0.0, 12.475], [2.892, 17.173, 12.475], [1.446, 12.88, 11.091], [1.446, 10.018, 11.091], [1.446, 7.156, 11.091], [1.446, 4.293, 11.091], [1.446, 1.431, 11.091], [1.446, 18.604, 11.091], [1.446, 15.742, 11.091], [2.892, 11.449, 9.715], [2.892, 8.587, 9.715], [2.892, 5.724, 9.715], [2.892, 2.862, 9.715], [2.892, 0.0, 9.715], [2.892, 17.173, 9.715], [2.892, 14.311, 9.715], [1.446, 10.018, 8.261], [1.446, 7.156, 8.261], [1.446, 4.293, 8.261], [1.446, 1.431, 8.261], [1.446, 18.604, 8.261], [1.446, 15.742, 8.261], [1.446, 12.88, 8.261], [2.892, 8.587, 7.052], [2.892, 5.724, 7.052], [2.892, 2.862, 7.052], [2.892, 0.0, 7.052], [2.892, 17.173, 7.052], [2.892, 14.311, 7.052], [2.892, 11.449, 7.052]]}}], "notes_on_the_results": {"notes": ["in the first cell, the contact's top atoms have rearranged, by up to 0.47 Å over the learned potential's relaxation and DFT's, while the slab's underside was held flat, so the barriers and the step in the vacuum level include any change that this makes in the contact", "in the second cell, the contact's top atoms have rearranged, by up to 0.46 Å over the learned potential's relaxation and DFT's, while the slab's underside was held flat, so the barriers and the step in the vacuum level include any change that this makes in the contact", "the sheet is chemically bound, by over 1 J/m², so mixed states may lie in its gap, and the barriers only say where the free sheet's edges would lie"]}, "run_times": ["starting structure from the learned potential PET-MAD, 2 runs (98 to 105 atoms): 105 to 133 s each on 16 vCPUs (AMD EPYC).", "r²SCAN+rVV10 relaxation in our DFT code, 2 runs (98 to 105 atoms): 590 to 1,260 s each on 60 vCPUs (AMD EPYC, Intel Xeon).", "r²SCAN+rVV10 single point in our DFT code, 2 runs (98 to 105 atoms): 133 to 191 s each on 60 vCPUs (AMD EPYC).", "r²SCAN+rVV10 single points on the whole and its two parts in our DFT code, 2 runs (98 to 105 atoms): 195 to 246 s each on 60 vCPUs (AMD EPYC)."]}